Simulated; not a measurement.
{"material": "HfNI on In₂Se₃-tet", "family": "stacked monolayers of unlike semiconductors", "design": {"first": "In2Se3-tet", "second": "HfNI"}, "what": "The band offsets of one monolayer on another. The barrier for an electron is the second sheet's conduction edge less the first's, and for a hole the first's valence edge less the second's. Where a sheet's two faces are of different elements, the one named last faces the other sheet. A polar sheet's free structure may be given either way up. No sheet's stability was tested. Structures are Cartesian, in Å.", "method": "Each free sheet is relaxed in r²SCAN+rVV10 within its structure type, after a rough relaxation in PBEsol. Its band edges against the vacuum are HSE06's, with r²SCAN's shift by spin–orbit coupling. A slightly strained common cell, relaxed in r²SCAN+rVV10, adds the dipole that joining makes. It stands for a twisted or incommensurate stack, on which the spacing and binding depend. The sheets' mixing of states and screening of each other are left out, as are excitons, and an alloy is one ordered cell. All is in VASP, without spin polarisation.", "check_against_measurements": {"summary": "No barrier for electrons was scored against a measurement in this family. Five between dichalcogenides of Mo, W or Pt were missed by 0.07 eV on average (Baranowski 2017, Li 2021, Catanzaro 2023, Zhao 2024, Zhang 2025). The one that was found for another sheet, from MoS₂ into BN, is converted from two measurements for holes that disagree (Xing 2020, Huberich 2026), and the calculation is 1.3 eV under their mean. The barrier for holes failed its check, mostly through doubtful measurements that it missed by up to 2.8 eV, as from WSe₂ into SnS₂ (Zribi 2019). It was 0.4 to 0.5 eV too small into BN from three dichalcogenides (Ulstrup 2019, Sushko 2020, Magorrian 2022), and 0.4 too large from MoSe₂ into PbI₂ (Xiao 2020). From WS₂ into GaS it is 0.97 eV, against 0.58 for stoichiometric GaS and 0.92 for a sulphur-poor film (Lu 2021). The least change below is a guess from those misses. No binding energy was checked.", "properties": {"barrier for electrons": {"bar": "unchecked", "least_change_taken_as_resolved": "0.6 eV"}}, "failed": {"barrier for holes": "an error in a change of 1.12 eV, against a bar of 0.35 and 1.07 for predicting no change, mostly through three doubtful measurements among nine"}}, "caution": "Some of these results are doubtful; see the notes after them.", "first": {"name": "In2Se3-tet", "formula": "In2Se3", "structure_type": "the polar α form, whose octahedral In is nearer the other sheet for oct, and whose tetrahedral In for tet", "edges_against_the_facing_vacuum_eV": {"r2SCAN": {"valence": -5.31, "conduction": -4.104}, "HSE06": {"valence": -5.556, "conduction": -3.999}, "HSE06_with_spin_orbit_shift": {"valence": -5.501, "conduction": -3.997}}, "edges_in_this_cell's_zone": ["Γ", "Γ"], "gap_eV": 1.504, "least_direct_gap_eV": 1.504, "vacuum_rise_from_far_to_facing_side_eV": -1.433, "before_relaxing": {"symbols": ["Se", "In", "Se", "In", "Se"], "cell": [[4.0348, 0.0, 0.0], [-2.0174, 3.494239, 0.0], [0.0, 0.0, 20.217328]], "positions": [[0.0, 0.0, 7.0], [0.0, 2.329493, 8.199109], [0.0, 2.329493, 10.819109], [2.0174, 1.164746, 12.018218], [0.0, 0.0, 13.217328]]}, "relaxed": {"symbols": ["Se", "In", "Se", "In", "Se"], "cell": [[4.032916, 0.0, 0.0], [-2.016458, 3.492607, 0.0], [0.0, 0.0, 20.744168]], "positions": [[0.0, 0.0, 7.0], [-0.0, 2.328405, 8.237844], [-0.0, 2.328405, 10.748834], [2.016458, 1.164202, 12.42927], [0.0, 0.0, 13.744168]]}}, "second": {"name": "HfNI", "formula": "HfNI", "structure_type": "like β-ZrNCl", "edges_against_the_facing_vacuum_eV": {"r2SCAN": {"valence": -5.295, "conduction": -4.023}, "HSE06": {"valence": -5.589, "conduction": -3.805}, "HSE06_with_spin_orbit_shift": {"valence": -5.179, "conduction": -3.813}}, "edges_in_this_cell's_zone": ["Γ", "K"], "gap_eV": 1.367, "least_direct_gap_eV": 2.448, "vacuum_rise_from_far_to_facing_side_eV": 0.0, "before_relaxing": {"symbols": ["I", "Hf", "N", "N", "Hf", "I"], "cell": [[3.62, 0.0, 0.0], [-1.81, 3.135012, 0.0], [0.0, 0.0, 21.151908]], "positions": [[1.81, 1.045004, 7.0], [0.0, 0.0, 9.275954], [-0.0, 2.090008, 9.725954], [0.0, 0.0, 11.425954], [-0.0, 2.090008, 11.875954], [1.81, 1.045004, 14.151908]]}, "relaxed": {"symbols": ["I", "Hf", "N", "N", "Hf", "I"], "cell": [[3.686929, 0.0, 0.0], [-1.843465, 3.192975, 0.0], [0.0, 0.0, 20.91939]], "positions": [[1.843465, 1.064325, 7.0], [0.0, -0.0, 9.194117], [0.0, 2.12865, 9.592948], [0.0, -0.0, 11.326442], [0.0, 2.12865, 11.725273], [1.843465, 1.064325, 13.91939]]}}, "alignment": "type II, with electrons in In₂Se₃-tet and holes in HfNI, 1.26 eV apart", "barriers_from_first_into_second_eV": {"electron": 0.11, "hole": -0.248}, "stack": {"principal_strains": [[0.0282, 0.0282], [-0.026, -0.026]], "spacing_A": 3.669, "rigid_binding_meV_per_A2": 13.47, "rise_of_second_sheet_by_the_dipole_eV": -0.074, "before_relaxing": {"symbols": ["Se", "In", "Se", "In", "Se", "Se", "In", "Se", "In", "Se", "Se", "In", "Se", "In", "Se", "I", "Hf", "N", "N", "Hf", "I", "I", "Hf", "N", "N", "Hf", "I", "I", "Hf", "N", "N", "Hf", "I", "I", "Hf", "N", "N", "Hf", "I"], "cell": [[7.182166, 0.0, 0.0], [3.591083, 6.219938, 0.0], [0.0, 0.0, 31.137558]], "positions": [[0.0, 0.0, 13.744168], [2.394056, 0.0, 12.506324], [2.394056, 0.0, 9.995334], [4.78811, 4.146625, 8.314898], [0.0, 0.0, 7.0], [3.591083, 2.073313, 13.744168], [5.985139, 2.073313, 12.506324], [5.985139, 2.073313, 9.995334], [4.788111, 0.0, 8.314898], [3.591083, 2.073313, 7.0], [7.182166, 4.146625, 13.744168], [2.394055, 4.146625, 12.506324], [2.394055, 4.146625, 9.995334], [1.197027, 2.073313, 8.314898], [7.182166, 4.146625, 7.0], [2.105541, 1.206656, 24.137558], [2.105541, 3.279969, 21.943441], [3.901083, 2.243312, 21.54461], [2.105541, 3.279969, 19.811116], [3.901083, 2.243312, 19.412285], [2.105541, 1.206656, 17.218168], [5.696624, 1.206656, 24.137558], [5.696624, 3.279969, 21.943441], [7.492166, 2.243312, 21.54461], [5.696624, 3.279969, 19.811116], [7.492166, 2.243312, 19.412285], [5.696624, 1.206656, 17.218168], [3.901082, 4.316625, 24.137558], [0.31, 0.17, 21.943441], [5.696624, 5.353282, 21.54461], [0.31, 0.17, 19.811116], [5.696624, 5.353282, 19.412285], [3.901082, 4.316625, 17.218168], [7.492166, 4.316625, 24.137558], [3.901083, 0.17, 21.943441], [9.287707, 5.353282, 21.54461], [3.901083, 0.17, 19.811116], [9.287707, 5.353282, 19.412285], [7.492166, 4.316625, 17.218168]]}, "relaxed": {"symbols": ["Se", "In", "Se", "In", "Se", "Se", "In", "Se", "In", "Se", "Se", "In", "Se", "In", "Se", "I", "Hf", "N", "N", "Hf", "I", "I", "Hf", "N", "N", "Hf", "I", "I", "Hf", "N", "N", "Hf", "I", "I", "Hf", "N", "N", "Hf", "I"], "cell": [[7.182166, 0.0, 0.0], [3.591083, 6.219938, 0.0], [0.0, 0.0, 31.340335]], "positions": [[0.000908, 0.001931, 13.636492], [2.390906, 0.006184, 12.447728], [2.395954, 0.002398, 9.926041], [4.786989, 4.147117, 8.270184], [0.000192, -0.000229, 7.003222], [3.594359, 2.074402, 13.637662], [5.981652, 2.06715, 12.445237], [5.982729, 2.073521, 9.924018], [4.78935, 0.001514, 8.270202], [3.590768, 2.07375, 7.0], [7.178567, 4.144697, 13.607353], [9.582392, 4.147328, 12.449347], [9.576685, 4.144743, 9.927376], [8.379353, 2.072065, 8.270223], [7.182602, 4.147189, 7.002601], [2.105838, 1.20679, 24.34006], [2.106607, 3.279203, 22.123054], [3.901822, 2.243176, 21.695822], [2.107319, 3.27799, 19.945773], [3.900875, 2.243171, 19.519669], [2.101319, 1.204307, 17.288585], [5.697158, 1.206727, 24.34004], [5.696574, 3.27964, 22.122994], [7.492475, 2.242673, 21.69498], [5.694344, 3.278868, 19.945579], [7.491724, 2.242991, 19.522579], [5.694591, 1.209512, 17.285684], [3.901415, 4.317017, 24.340034], [0.309997, 0.16959, 22.122591], [5.696809, 5.353194, 21.694988], [0.308605, 0.169153, 19.943305], [5.696315, 5.3531, 19.522566], [3.902452, 4.313884, 17.285214], [7.492431, 4.316765, 24.340335], [3.901416, 0.170689, 22.122976], [9.287451, 5.352429, 21.695091], [3.900614, 0.172614, 19.945695], [9.28689, 5.352588, 19.522508], [7.496779, 4.319234, 17.326725]]}}, "notes_on_the_results": {"warnings": ["One barrier is too near zero for this method to settle the type of alignment."]}, "run_times": ["r²SCAN+rVV10 relaxation of a free sheet in VASP, on 8×8 k-points (5 atoms): 721 s on 16 vCPUs (AMD EPYC).", "r²SCAN and HSE06 bands of a free sheet in VASP, on 12×12 k-points, 2 runs (5 to 6 atoms): 525 to 1,284 s each on 16 vCPUs (AMD EPYC, Intel Xeon).", "r²SCAN bands of a free sheet with spin–orbit coupling in VASP, on 24×24 k-points, 2 runs (5 to 6 atoms): 400 to 746 s each on 16 vCPUs (AMD EPYC).", "r²SCAN+rVV10 relaxation of a free sheet in VASP, on 9×9 k-points (6 atoms): 476 s on 16 vCPUs (Intel Xeon).", "r²SCAN+rVV10 search for the stack's spacing in VASP, on 3×3 k-points (39 atoms): 1,813 s on 16 vCPUs (AMD EPYC).", "r²SCAN+rVV10 relaxation of the stack in VASP, on 3×3 k-points (39 atoms): 2,422 s on 16 vCPUs (AMD EPYC).", "r²SCAN+rVV10 energy and dipole of the stack in VASP, on 3×3 k-points (39 atoms): 1,021 s on 16 vCPUs (Intel Xeon).", "r²SCAN+rVV10 energy and dipole of the stack's lower sheet in VASP, on 3×3 k-points (15 atoms): 215 s on 16 vCPUs (AMD EPYC).", "r²SCAN+rVV10 energy and dipole of the stack's upper sheet in VASP, on 3×3 k-points (24 atoms): 627 s on 16 vCPUs (AMD EPYC)."]}